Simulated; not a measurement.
{"formula": "K2MoCl2F4", "space_group": "C2/m", "property": "refractive index and optical absorption", "method": {"name": "r²SCAN+U by independent particles, moved to HSE06's gap, without excitons, local fields, phonons or spin–orbit coupling", "program": "dft", "known_error": "We have no test on magnets, and in our tests on 54 other crystals with direct gaps over 1.2 eV, it missed the refractive index measured below the gap by 3% on average."}, "notes": ["In a magnet one shift for all transitions is crude, and those within an ion's own shell, which colour many such crystals, are missing.", "The onsets share the error of HSE06's gap. In our one test on a magnet of a 4d or 5d metal HSE06's gap was about 2 eV wider than the measured one, and in 44 magnetic insulators of 3d metals it missed by 0.7 eV on average.", "Coordinates of k are in the reciprocal axes of the conventional cell.", "The remaining notes are on the crystal's structure and ground state.", "The gap in r²SCAN+U may be too narrow, but a U on Mo or W can also open a gap in a crystal that is really a metal.", "r²SCAN+U can choose the wrong magnetic order, or give one to a crystal that really has none."], "caution": "Some of these results are doubtful; see the notes after them.", "values": {"refractive_index_at_long_wavelengths": 1.53, "electronic_permittivity": 2.33, "refractive_index_at_589_nm": 1.55, "refractive_index_at_589_nm_by_polarisation": {"at 22° from a": 1.51, "along b": 1.51, "at 42° from c": 1.63}, "birefringence_at_long_wavelengths": 0.105, "birefringence_at_589_nm": 0.119, "abbe_number": null, "onset_of_direct_absorption_at_1_per_μm_eV": 4.85, "onset_above_band_gap_eV": 2.33, "onset_of_direct_absorption_at_10_per_μm_eV": 5.6, "direct_absorption_at_589_nm_per_μm": 0, "efficiency_of_an_ideal_solar_cell_0.5_μm_thick_by_direct_absorption_percent": 0.5}, "structure": {"cell": {"a": 11.187, "b": 5.874, "c": 7.429, "beta": 110.65}, "sites": [["K", "4i", 0.2559, 0, 0.7833], ["Mo", "2a", 0, 0, 0], ["Cl", "4i", 0.1588, 0, 0.3254], ["F", "8j", 0.0993, 0.2307, 0.9295]], "relaxed_in": "r²SCAN+U (U = 2.7 eV on Mo)", "starting_structure": "a calculated one, made by putting other elements into a structure from the Materials Project or the Crystallography Open Database and relaxing it with the learned potential PET-OMat"}, "ground_state": {"method": "r²SCAN+U", "program": "dft", "energy_above_hull_meV_per_atom": 0, "magnetic_order": "ferromagnetic", "kind_of_order_is_decided_in_this_method": false}, "notes_on_the_results": {"notes": ["Every transition is moved up by 0.32 eV, which makes the least direct gap 2.55 eV, as in HSE06. The band gap in HSE06 is 2.52 eV, and without phonons nothing is absorbed between the two.", "The transition across r²SCAN+U's least direct gap, at the zone-boundary point k = (0, 0, 0.5), is forbidden or nearly so: its Kane energy 2|p|²/m is under 0.01 eV. No transition at that point up to 3.0 eV higher has a mean Kane energy of 1 eV.", "Direct absorption that is under 1 per μm, but can still matter in a thick piece, begins at the least direct gap of 2.55 eV.", "Some polarisation reaches 1 per μm at 4.83 eV, but from 5.00 to 5.52 eV none does, and only at 5.65 eV do they all. The first polarisation lies at 42° from c and the last at 22° from a, 90° apart. In between, the strongest absorption falls back to 0.07 per μm, at 5.45 eV.", "Up to 10 eV, the mean ε₂, smoothed by 0.1 eV, has 5 peaks, of which the lowest in energy and the most prominent are 1.2 at 5.8 eV, 3.1 at 6.8 eV, 2.6 at 7.3 eV and 0.91 at 8.2 eV.", "The mean index rises by 0.0190 from 656 to 486 nm, for an Abbe number of 28.9, which doesn't count, since the crystal absorbs at or near those wavelengths.", "Sunlight (AM1.5G) offers 5.9 mA/cm² above the band gap of 2.52 eV, of which a film 500 nm thick on a mirror, with no reflection at its front, absorbs 0.3. With only the radiative loss of a perfect absorber with that gap, a film's efficiency would be 0.5%.", "A weaker band lies below the main absorption, and the onset at 1 per μm may be either's.", "The remaining notes are on the crystal's structure and ground state.", "The crystal's relaxation moved far from the starting structure.", "The magnetic order is undecided, since the lowest states are too close to rank with confidence.", "The gap depends on the order: in r²SCAN+U and on the same k-points, another state, with opposed spins and no net moment, has a gap that is 0.06 eV wider."]}, "run_times": {"this_property": ["HSE06 single point with band energies, 2 runs (9 atoms, 30 k-points, bands at 7 k-points, spin-polarised): 20 to 27 s each on 16 vCPUs (Intel Xeon).", "PBEsol+U single point, 2 runs (9 atoms, 15 k-points, spin-polarised): 5 to 6 s each on 4 vCPUs (Intel Xeon).", "PBEsol+U search for the lowest filling of the orbitals (9 atoms, 15 k-points, spin-polarised, light settings): 14 s on 4 vCPUs (Intel Xeon).", "r²SCAN+U single point with independent-particle optics (9 atoms, 200 k-points, 100-point k-mesh for the optics, 85 bands, k·p interpolation between the k-points, spin-polarised): 43 s on 16 vCPUs (Intel Xeon).", "r²SCAN+U single point with independent-particle optics (9 atoms, 200 k-points, 1 k-point for the optics, 22 empty bands, spin-polarised): 26 s on 16 vCPUs (Intel Xeon).", "Together these used 33 vCPU-minutes."]}}